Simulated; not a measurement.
{"formula": "Sr4CoRe2O12", "space_group": "R-3m", "property": "magnetic ground state among collinear orders", "method": {"name": "r²SCAN+U (U = 2.3 eV on Co)", "program": "dft", "known_error": "On oxides and halides with a U in our tests, it told rightly whether a magnet has a net moment or is an antiferromagnet in 158 of 184, missed measured ordered moments by 0.3 μB on average, and gave an order to 10 of 11 that really have none. Its competing phases and elements may have used one too. Put on one zero, their energies agreed within 0.13 meV per atom in nine of ten, but about one magnetic run in fifty ended in another state."}, "notes": ["The moments are spins alone, and a site's is that within a sphere whose radius is about 0.4 of its atom's shortest bond.", "A label such as O1 counts that element's sites, in the structure's order.", "The values with spin–orbit coupling rest on a further run, with no atom moved and the spins started along c. All the others leave it out.", "In our tests on oxides, the gap in r²SCAN with a U missed measured ones by 0.5 eV on average, and was about as often too wide as too narrow.", "The nearest spins form triangles, whose three spins can't all be opposed. So a non-collinear order, which this search leaves out, may be lower."], "caution": "Some of these results are doubtful; see the notes after them.", "values": {"magnetic_order": "antiferromagnetic", "kind_of_order_is_decided_in_this_method": true, "net_moment_μB_per_formula_unit": 0.0, "site_moments_μB": {"Co": [2.62, -2.62], "O1": [0.04, -0.04]}, "with_spin_orbit": {"sizes_of_spin_moments_μB": {"Co": 2.62}}, "without_it_on_the_same_k_points": {"sizes_of_spin_moments_μB": {"Co": 2.62}}, "list_of_orders": [{"order": "the ground state's order (spins opposed in 2/3 of the Co–Co pairs at 5.54 Å and 1/3 at 9.50 Å)", "energy_meV_per_magnetic_atom": -0.5}, {"order": "spins opposed in 2/3 of the Co–Co pairs at 5.54 Å and 2/3 at 9.50 Å", "energy_meV_per_magnetic_atom": -0.5}, {"order": "spins opposed in none of the Co–Co pairs at 5.54 Å and all at 9.50 Å", "energy_meV_per_magnetic_atom": -0.1}, {"order": "parallel spins", "energy_meV_per_magnetic_atom": 0}]}, "structure": {"cell": {"a": 5.54, "c": 26.85}, "sites": [["Sr", "6c", 0, 0, 0.1326], ["Sr", "6c", 0, 0, 0.2918], ["Co", "3a", 0, 0, 0], ["Re", "6c", 0, 0, 0.4209], ["O", "18h", 0.1584, 0.8416, 0.623], ["O", "18h", 0.1623, 0.8377, 0.4564]], "relaxed_in": "r²SCAN+U (U = 2.3 eV on Co)", "starting_structure": "a calculated one from the Open Quantum Materials Database"}, "ground_state": {"method": "r²SCAN+U", "program": "dft", "energy_above_hull_meV_per_atom": 0}, "notes_on_the_results": {"notes": ["By their coarse meshes of k-points, the list's energies can be several meV off.", "The lowest orders that were compared lie within 1 meV per magnetic atom of each other, so in this method the crystal would order only below about 10 K, if at all, unless other pairs of spins couple more strongly.", "Spins are opposed in 2/3 of the Co–Co pairs at 5.54 Å. The spins form alternating (101) layers, 4.7 Å apart.", "This is the lowest state found from five collinear starts. The list's distances and energies, per Co, are from rougher runs with fewer k-points, on the structure relaxed from parallel spins. With the full k-points, and relaxed only where that promised a gain, this state lies 0.5 meV per Co below parallel spins. Relaxing this order promised next to no gain, so its structure is the one to which the parallel start relaxed. The list leaves out the state without moments, which lies at +2074.", "The electrons with a U may settle in several states, and this is the lowest that a search found in this cell."]}}